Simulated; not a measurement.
{"formula": "PbSnTe2", "space_group": "R3m", "property": "point defect", "of": {"defect": "Sb on Sn's site"}, "method": {"name": "HSE06 supercell at one k-point, with the atoms held where r²SCAN+rVV10 left them after a search in PBEsol, and corrected for its size", "program": "VASP 6.6.1, with our DFT code for the band gap and the permittivities, and pydefect 0.10.1 for the correction", "known_error": "Twenty donors' levels were 0.13 eV from measured ones on average, but the eight deeper than 0.1 eV were 0.3 off and the worst 1.2."}, "notes": ["Charges from +1 to −1 were calculated, in a supercell of 48 atoms whose images lie 12.2 Å apart. There, at one mean-value k-point, away from Γ, VASP relaxed ten defect structures with PBEsol, and then, with r²SCAN+rVV10, the best at each charge that the defect held. A relaxation stops, often at its first step in the second functional, once it is predicted to gain under 4 meV more in the first or 8 meV in the second, and that gain is counted. One that runs out of steps may have up to 50 meV left. The size correction (after Kumagai and Oba) uses a static permittivity of 37 to 45 by axis.", "Only the nearest neighbours are listed, so longer bonds may be left out.", "The remaining notes are on the crystal's structure and ground state.", "Without spin–orbit coupling, the gap in r²SCAN+rVV10 of a compound of Pb, Bi or Po can be far wider than the real one, as it is in PbTe and Bi₂Te₃.", "With spin–orbit coupling a gap in r²SCAN+rVV10 is usually too narrow, so it needn't be nearer the real one than the gap without."], "caution": "Some of these results are doubtful; see the notes after them.", "structure": {"cell": {"a": 4.42, "c": 24.235}, "sites": [["Pb", "3a", 0, 0, 0], ["Sn", "3a", 0, 0, 0.172], ["Te", "3a", 0, 0, 0.5937], ["Te", "3a", 0, 0, 0.7713]], "relaxed_in": "r²SCAN+rVV10", "starting_structure": "a calculated one from the Alexandria database"}, "values": {"host_band_gap_eV": 0.53}, "ground_state": {"method": "r²SCAN+rVV10", "program": "our DFT code", "energy_above_hull_meV_per_atom": 58, "magnetic_order": "none"}, "notes_on_the_results": {"notes": ["VASP then ran HSE06 on two of the defect's structures and on the perfect cell, with the atoms held. Those are the states that were stable in r²SCAN or might become so, and the hybrid hasn't tested any other charge. The valence-band top is the perfect cell's highest level, moved by r²SCAN's step from its k-point to the true top, and the gap of 0.5 eV is HSE06's by our DFT code. Spin–orbit coupling is left out, and may narrow that gap by up to about 1 eV.", "As the Fermi level rises through the gap, the defect's charge seems to go from +1 to −1. (+1/−1) isn't settled: at a charge of 0, not every starting structure settled in the search for a distortion that traps its electron. Whatever that state's energy, the charges +1 and −1 cross 0.46 eV above the valence-band top and 0.06 eV below the conduction-band bottom, so the donor level is at least that deep. The charge of −1 may not be stable at all, since the state at a charge of 0 may lie lower.", "Counting from the valence-band top, the study from r²SCAN+rVV10's energies, in the same gap, has (+1/−1) unsettled at 0.32 eV.", "At a charge of +1, it has 6 Te at 2.92 to 3.34 Å, where Sn had 6 Te at 3.03 to 3.33 Å. At a charge of −1, it has 6 Te at 2.99 to 3.26 Å, where Sn had 6 Te at 3.03 to 3.33 Å.", "Not every starting structure settled in the search for a distortion that traps an electron at a charge of +1, so a lower state at a charge of 0 may have been missed.", "The remaining notes are on the crystal's structure and ground state.", "Another structure of this formula, one from the Materials Project in space group R-3m, lies 53 meV per atom below the crystal."]}, "run_times": {"this_property": ["Our DFT code, r²SCAN single point, 2 runs (4 atoms): 5 s (75 k-points) and 8 s (338 k-points) on 4 vCPUs (AMD EPYC).", "Our DFT code, r²SCAN single point with band energies, 5 runs (4 atoms, 196 k-points): from 5 s (bands at 4 k-points) to 13 s (bands at 99 k-points) on 4 vCPUs (AMD EPYC), summing to 41 s.", "Our DFT code, HSE06 single point with band energies (4 atoms, 108 k-points, bands at 9 k-points): 86 s on 16 vCPUs (AMD EPYC).", "Our DFT code, r²SCAN DFPT Γ-point phonons, permittivity and Born charges with their ground state (4 atoms, 196 k-points, 784-point k-mesh for the density and further k-points of its own for the field's response): 44 s on 16 vCPUs (AMD EPYC).", "pydefect, finite-size charge corrections, 12 runs: 2 to 4 s each on 4 vCPUs, summing to 32 s.", "Its runs, timed or not, include those on the perfect crystal, and the semilocal search for the defect's structures."]}}